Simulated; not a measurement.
{"formula": "Na2YScO4", "space_group": "P2/m", "property": "orbital make-up of the electronic states", "method": {"name": "r²SCAN, with Löwdin's projections of the states", "program": "our DFT code", "known_error": "In our tests on 61 crystals, our DFT code and VASP agreed within 0.05 eV on a centre and 1 point on a share nine times in ten, but another choice of orbitals often changes a share by 10 to 60% of itself, and typically moves a centre by 0.1 eV, or by 0.3 for an early metal's d and 0.7 for a metal's p."}, "notes": ["Our DFT code projects the states on free atoms' orbitals, made orthogonal by Löwdin's method, and our own script averages over energy, so counts and shares are approximate.", "A shell's centre is the mean energy of the middle 80% of its filled states, over all its element's atoms, and its marks are the means around their 10% and 90% points. Its count includes its share of the bonds, so a formally empty shell has one too.", "What a shell has below the lowest energy that is counted, as in the 2s bands of N, O and F, is left out, so its count can be short.", "Energies are from the valence-band top, and states are counted down to −12 eV. A shell may have gaps between its marks, so its centre is a mean and needn't be a level. Weight in a distant band can pull a mark far out, and the centre too.", "The shares of the highest filled and the lowest empty state are means over any states that are degenerate with them. Those within 0.3 eV can differ, since a flatter band nearby can outweigh that state.", "The rest of the states lies in shells that aren't named, such as most elements' outer s, or in no orbital, as between the atoms. Most metals' empty p shells aren't projected on, so their neighbours' counts and shares take in part of that weight.", "The d shells of Y and Sc are wide enough to take in part of the neighbours' states, so their weight in the filled states can be too high.", "The remaining notes are on the crystal's structure and ground state.", "The gap in r²SCAN is typically 20 to 30% too narrow, by our tests."], "values": {"filled_shells": {"Y 4d": {"electrons_per_atom": 1.3, "centre_eV": -1.94, "lower_mark_eV": -2.8, "upper_mark_eV": -1.0}, "Sc 3d": {"electrons_per_atom": 1.2, "centre_eV": -1.8, "lower_mark_eV": -2.6, "upper_mark_eV": -0.9}, "O 2p": {"electrons_per_atom": 5.1, "centre_eV": -1.31, "lower_mark_eV": -2.5, "upper_mark_eV": -0.3}}, "shares_within_0.3_eV_of_the_valence_band_top_percent": {"O 2p": 96, "Y 4d": 1, "the rest": 3}, "shares_within_0.3_eV_of_the_conduction_band_bottom_percent": {"Sc 3d": 64, "Y 4d": 20, "O 2p": 11, "the rest": 6}, "shares_of_the_highest_filled_state_percent": {"O 2p": 98, "the rest": 2}, "shares_of_the_lowest_empty_state_percent": {"Sc 3d": 62, "Y 4d": 21, "O 2p": 11, "the rest": 6}}, "structure": {"cell": {"a": 5.686, "b": 3.283, "c": 5.769, "beta": 109.2}, "sites": [["Na", "1a", 0, 0, 0], ["Na", "1e", 0.5, 0.5, 0], ["Y", "1f", 0, 0.5, 0.5], ["Sc", "1g", 0.5, 0, 0.5], ["O", "2m", 0.2513, 0, 0.7101], ["O", "2n", 0.2762, 0.5, 0.293]], "relaxed_in": "r²SCAN", "starting_structure": "a calculated one from the Alexandria database"}, "ground_state": {"method": "r²SCAN", "program": "our DFT code", "energy_above_hull_meV_per_atom": 30, "magnetic_order": "none"}, "run_times": {"this_property": ["Our DFT code, r²SCAN single point with density of states (8 atoms, 200 k-points, 1,870-point k-mesh for the density of states): 20 s on 16 vCPUs (Intel Xeon)."]}}